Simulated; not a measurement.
{"material": "amorphous SiO₂/largely crystalline HfO₂ with an oxide layer of 75% Te and 25% Dy", "family": "dipole layers between amorphous silica and largely crystalline hafnia", "design": {"dopant": "Te", "codopant": "Dy", "share": 25}, "added_cations_1e14_per_cm2": {"Dy": 1.81, "Te": 5.44}, "method": "Learned potentials made this structure. NEP89 quenched the two films, and PET-MAD relaxed them, and then, with every mass set to 25 u, melted the middle of the stack at 5000 K, held it at 3200 K for 4.5 ps, cooled it to 1400 K in 9 ps and then to 100 K, and relaxed it. r²SCAN in our DFT code at 500 eV (PAW, Γ point, dipole correction) then relaxed it for up to 12 steps, towards 0.12 eV/Å. Atoms tagged 0 stayed where the potentials put them, and those tagged 2 moved as one body. The undoped stacks' and crystalline oxides' values were calculated beforehand in our DFT code, with the same PAW files. A threshold shift is the vacuum step of a blank, which is the same stack with a layer of HfO₂, less this stack's. The learned potential is poor for open 4f shells, so it melted Y in place of Dy, and only the DFT relaxation tells the two apart. There Dy is trivalent, with its 4f electrons held in the core, so their levels are left out of the gap.", "check_against_measurements": "This method missed its check: for six elements, differences between mean shifts were 0.32 V off, where 0.25 was allowed and predicting no change gives 0.44. That supports a large change's direction, and not its size. The other quantities are unchecked. Measured with Dy alone, in other stacks: about −0.25 V from a 1 nm cap, of which an unknown share reached the interface (Van Elshocht et al., Journal of Vacuum Science and Technology B 27, 209, 2009). No measured shift was compared for Te.", "limits": "There is no silicon channel, gate metal or fixed charge, and the layer was put at the interface by hand. The potentials have no explicit long-range electrostatics. PET-MAD's energies favour large dipoles more than r²SCAN's do, so it probably exaggerates differences between layers. The slab's free faces can set its gap. The melt's height is fixed by an assumed volume for each oxide, which the added thickness mostly repeats.", "note": "This is one small glass. Its step scatters from glass to glass by 0.6 to 1.2 V, depending on the layer, so only the mean of many is a prediction. A state's shares are as our DFT code divides it among the atoms, and another division would give other shares.", "caution": "Some of these results are doubtful; see the notes after them.", "zero_of_the_shifts": "The blank only adds HfO₂ to HfO₂, which should shift nothing, yet its vacuum step lies 0.26 ± 0.05 V from that of the stack with no layer, for an unknown cause. So the zero of these shifts is unsure by about that much, and those from the blank were mostly more negative than the measured ones.", "threshold_shift_of_all_cells_V": {"mean": -0.775, "standard_error": 0.076, "cells": 127, "mean_from_the_stack_with_no_layer": -0.503}, "r2SCAN": {"vacuum_step_hafnia_less_silica_eV": 0.13, "slab_gap_eV": 2.908, "highest_filled_state_shares": {"Si": 0.0, "O": 0.95, "Hf": 0.05, "Te": 0.0, "Dy": 0.0}, "lowest_empty_state_shares": {"Si": 0.01, "O": 0.45, "Hf": 0.03, "Te": 0.5, "Dy": 0.02}, "threshold_shift_V": -1.909, "largest_force_left_eV_per_angstrom": 0.212, "dopants": {"Dy": {"effective_coordination_number": 6.17, "oxygen_bond_angstrom": 2.294, "share_of_its_oxygens_on_Si": 0.15, "share_of_its_oxygens_on_Hf": 0.54}, "Te": {"effective_coordination_number": 3.29, "oxygen_bond_angstrom": 1.919, "share_of_its_oxygens_on_Si": 0.05, "share_of_its_oxygens_on_Hf": 0.74}}, "Si_O_Si_bridges": 47, "oxygens_on_one_Si": 2, "O_O_bonds": 0}, "structure_from_the_learned_potentials": {"cell_angstrom": [10.5, 10.5, 30.0], "elements": "Si O O Si O O O O O O O O O O Si O O O O Si O Si O Si O O O Si O O Si O Si Si O O O O O Si O O Si Si Si Si Si O O O O O O Si Si O O O Si Si Si Si O O O O O O Si Si O O O O O Hf O O Hf Hf O O O Hf Hf O Hf O Hf O O Hf O O O O O O O O O O Hf Hf O Hf O Hf Hf Hf O O Hf O O O O O O O O Hf O O O O O O Hf O O Hf O Hf Hf O Hf O Hf Hf Hf O O O O O O O Te O Te O Te Dy Te O O O Te O Dy O Te O O O O", "tags": "01100000110010110111111101010010011001101110101111100110110000110000011012222112121222122211122222122121112111112111221112112121122211112221212211111111111111111111111", "positions_angstrom": [[5.218, 5.362, 8.027], [1.405, 6.23, 11.592], [8.102, 3.939, 9.331], [4.324, 3.213, 6.138], [1.137, 1.319, 5.954], [6.629, 0.207, 6.157], [0.399, 10.289, 8.108], [4.559, 6.758, 7.468], [2.582, 4.563, 9.859], [5.154, 0.039, 15.959], [2.836, 3.386, 5.496], [2.194, 7.564, 6.684], [0.89, 8.159, 9.926], [7.838, 1.337, 8.274], [1.599, 3.374, 9.326], [9.595, 6.153, 10.109], [4.456, 1.588, 6.267], [9.105, 9.289, 9.891], [6.521, 6.654, 11.44], [9.158, 1.544, 11.979], [5.396, 5.262, 9.601], [4.5, 9.737, 9.484], [3.898, 0.09, 10.753], [6.348, 2.587, 11.827], [0.028, 6.51, 5.536], [10.463, 2.356, 12.518], [10.154, 7.907, 7.689], [0.204, 7.052, 10.911], [5.563, 3.87, 5.262], [4.366, 4.037, 7.561], [1.503, 2.414, 11.976], [4.326, 9.26, 6.316], [7.028, 4.199, 5.964], [9.416, 4.871, 9.129], [9.849, 7.898, 12.015], [3.38, 8.829, 8.68], [7.637, 2.713, 6.172], [5.555, 8.729, 10.174], [4.938, 2.008, 12.313], [1.472, 2.885, 6.233], [4.029, 5.599, 11.79], [7.395, 9.03, 11.969], [6.035, 8.19, 11.648], [0.607, 7.782, 6.366], [2.55, 5.102, 11.403], [0.201, 0.11, 6.487], [8.923, 9.156, 11.522], [6.256, 4.186, 11.96], [7.72, 2.07, 12.598], [4.965, 8.199, 12.802], [9.447, 10.49, 12.299], [1.792, 2.91, 7.824], [9.182, 0.542, 6.176], [5.542, 5.42, 11.19], [7.891, 2.335, 9.499], [9.522, 5.233, 7.585], [6.491, 2.157, 10.281], [1.695, 2.152, 10.384], [10.381, 8.952, 8.921], [7.81, 1.194, 6.672], [5.103, 0.162, 6.709], [3.623, 8.076, 7.255], [0.118, 3.912, 9.544], [9.099, 1.757, 10.398], [5.194, 0.178, 8.316], [0.514, 9.245, 5.652], [6.644, 5.122, 7.259], [0.252, 3.848, 5.76], [9.777, 5.136, 5.998], [3.904, 0.744, 12.234], [2.099, 3.87, 12.366], [8.309, 4.967, 5.276], [2.835, 1.749, 17.052], [5.491, 8.485, 22.913], [5.492, 5.766, 22.728], [1.994, 7.02, 24.31], [1.994, 5.767, 22.728], [7.483, 6.945, 20.804], [8.94, 5.623, 20.431], [5.489, 1.765, 24.302], [7.228, 9.846, 20.992], [3.739, 0.472, 24.666], [4.003, 9.792, 21.022], [7.24, 9.603, 23.199], [0.242, 4.358, 23.216], [1.988, 3.24, 22.92], [8.818, 5.359, 16.959], [7.238, 2.912, 24.736], [8.988, 1.765, 24.304], [8.991, 3.243, 22.923], [9.866, 2.155, 20.741], [1.32, 0.351, 17.105], [5.405, 7.588, 19.576], [7.24, 8.167, 24.732], [1.984, 0.516, 22.715], [8.995, 5.771, 22.735], [8.988, 0.518, 22.716], [1.993, 8.487, 22.912], [7.856, 5.712, 15.174], [0.239, 2.912, 24.738], [5.489, 0.514, 22.714], [2.317, 5.14, 18.654], [3.741, 4.355, 23.209], [0.579, 8.7, 19.468], [0.27, 4.589, 21.029], [5.631, 5.866, 20.651], [3.743, 8.168, 24.731], [1.903, 5.801, 20.617], [3.824, 8.812, 19.233], [6.829, 3.339, 19.0], [6.956, 4.463, 17.062], [5.234, 2.432, 20.202], [5.492, 7.019, 24.311], [3.725, 5.021, 21.061], [7.471, 1.275, 19.282], [3.539, 7.558, 17.457], [7.238, 0.47, 24.671], [3.744, 5.724, 24.683], [5.119, 10.332, 18.792], [8.713, 4.259, 18.886], [8.414, 6.706, 18.395], [3.742, 9.603, 23.195], [7.188, 4.41, 20.991], [0.016, 1.065, 18.497], [7.242, 5.724, 24.689], [10.402, 6.388, 16.098], [8.992, 8.49, 22.921], [0.521, 8.9, 16.928], [9.021, 0.375, 20.506], [5.492, 3.239, 22.917], [0.249, 5.724, 24.692], [1.988, 1.765, 24.303], [5.64, 2.333, 17.608], [5.551, 0.572, 20.625], [6.566, 0.517, 17.398], [0.21, 9.761, 21.058], [0.243, 9.605, 23.197], [0.236, 0.47, 24.672], [8.994, 7.022, 24.317], [7.404, 8.243, 19.134], [7.241, 4.357, 23.214], [2.381, 7.68, 20.146], [3.739, 2.913, 24.732], [0.246, 8.168, 24.731], [4.064, 4.606, 16.646], [2.611, 10.226, 15.514], [2.114, 7.596, 14.8], [9.861, 3.617, 16.49], [0.336, 8.0, 15.251], [5.312, 6.722, 15.451], [2.741, 5.94, 16.926], [5.419, 4.767, 19.05], [6.065, 5.025, 15.416], [4.217, 8.511, 14.768], [9.304, 2.282, 15.293], [4.278, 10.47, 13.588], [2.408, 1.272, 12.644], [2.133, 2.434, 19.854], [0.392, 2.827, 19.328], [7.008, 9.086, 17.416], [3.8, 3.2, 18.641], [0.236, 1.115, 15.518], [3.792, 1.207, 15.336], [8.056, 1.337, 16.304], [9.144, 9.304, 19.164], [0.049, 6.842, 19.983], [2.13, 9.81, 18.655]]}, "structure_after_r2SCAN": {"cell_angstrom": [10.5, 10.5, 30.0], "elements": "Si O O Si O O O O O O O O O O Si O O O O Si O Si O Si O O O Si O O Si O Si Si O O O O O Si O O Si Si Si Si Si O O O O O O Si Si O O O Si Si Si Si O O O O O O Si Si O O O O O Hf O O Hf Hf O O O Hf Hf O Hf O Hf O O Hf O O O O O O O O O O Hf Hf O Hf O Hf Hf Hf O O Hf O O O O O O O O Hf O O O O O O Hf O O Hf O Hf Hf O Hf O Hf Hf Hf O O O O O O O Te O Te O Te Dy Te O O O Te O Dy O Te O O O O", "tags": "01100000110010110111111101010010011001101110101111100110110000110000011012222112121222122211122222122121112111112111221112112121122211112221212211111111111111111111111", "positions_angstrom": [[5.218, 5.362, 8.027], [1.415, 6.218, 11.587], [8.108, 3.915, 9.336], [4.324, 3.213, 6.138], [1.137, 1.319, 5.954], [6.629, 0.207, 6.157], [0.399, 10.289, 8.108], [4.559, 6.758, 7.468], [2.577, 4.567, 9.841], [5.507, -0.342, 15.989], [2.836, 3.386, 5.496], [2.194, 7.564, 6.684], [0.894, 8.153, 9.913], [7.838, 1.337, 8.274], [1.609, 3.357, 9.336], [9.618, 6.135, 10.097], [4.456, 1.588, 6.267], [9.112, 9.288, 9.889], [6.591, 6.601, 11.38], [9.22, 1.55, 11.997], [5.405, 5.23, 9.591], [4.518, 9.722, 9.5], [3.963, 0.055, 10.801], [6.394, 2.546, 11.879], [0.028, 6.51, 5.536], [10.551, 2.323, 12.521], [10.154, 7.907, 7.689], [0.218, 7.042, 10.904], [5.563, 3.87, 5.262], [4.366, 4.037, 7.561], [1.593, 2.382, 11.99], [4.326, 9.26, 6.316], [7.028, 4.199, 5.964], [9.426, 4.847, 9.131], [9.863, 7.889, 12.004], [3.38, 8.829, 8.68], [7.637, 2.713, 6.172], [5.564, 8.677, 10.156], [5.059, 1.873, 12.439], [1.472, 2.885, 6.233], [4.047, 5.622, 11.749], [7.412, 9.01, 11.943], [6.084, 8.128, 11.618], [0.607, 7.782, 6.366], [2.571, 5.099, 11.39], [0.201, 0.11, 6.487], [8.944, 9.151, 11.524], [6.219, 4.142, 11.96], [7.806, 2.116, 12.625], [5.059, 8.062, 12.808], [9.462, 10.481, 12.303], [1.792, 2.91, 7.824], [9.182, 0.542, 6.176], [5.56, 5.394, 11.18], [7.909, 2.308, 9.526], [9.522, 5.233, 7.585], [6.527, 2.105, 10.332], [1.747, 2.136, 10.387], [10.381, 8.952, 8.921], [7.81, 1.194, 6.672], [5.103, 0.162, 6.709], [3.623, 8.076, 7.255], [0.118, 3.874, 9.537], [9.133, 1.74, 10.41], [5.194, 0.178, 8.316], [0.514, 9.245, 5.652], [6.644, 5.122, 7.259], [0.252, 3.848, 5.76], [9.777, 5.136, 5.998], [3.975, 0.65, 12.328], [2.169, 3.853, 12.35], [8.309, 4.967, 5.276], [3.184, 1.402, 17.27], [5.887, 8.047, 23.047], [5.889, 5.328, 22.863], [2.391, 6.583, 24.444], [2.39, 5.329, 22.863], [7.843, 6.524, 20.995], [9.296, 5.204, 20.577], [5.885, 1.327, 24.436], [7.612, 9.406, 21.122], [4.136, 0.034, 24.801], [4.388, 9.379, 21.176], [7.636, 9.165, 23.333], [0.638, 3.92, 23.35], [2.385, 2.802, 23.054], [9.018, 5.013, 17.12], [7.634, 2.474, 24.87], [9.384, 1.327, 24.438], [9.387, 2.806, 23.057], [10.154, 1.794, 20.854], [1.659, -0.014, 17.333], [5.74, 7.142, 19.744], [7.636, 7.729, 24.866], [2.381, 0.079, 22.849], [9.391, 5.333, 22.869], [9.384, 0.08, 22.85], [2.389, 8.049, 23.046], [7.705, 5.84, 15.722], [0.635, 2.474, 24.872], [5.886, 0.076, 22.848], [2.788, 4.82, 18.696], [4.137, 3.917, 23.343], [0.932, 8.253, 19.628], [0.657, 4.142, 21.124], [6.026, 5.416, 20.792], [4.139, 7.731, 24.865], [2.306, 5.363, 20.714], [4.172, 8.393, 19.422], [7.22, 2.862, 19.099], [7.348, 3.804, 17.048], [5.627, 2.025, 20.356], [5.888, 6.581, 24.445], [4.121, 4.534, 21.139], [7.803, 0.812, 19.425], [3.838, 7.233, 17.615], [7.634, 0.033, 24.805], [4.141, 5.286, 24.818], [5.467, 9.897, 18.944], [9.069, 3.849, 18.974], [8.731, 6.282, 18.628], [4.138, 9.166, 23.329], [7.597, 3.97, 21.126], [0.359, 0.658, 18.716], [7.638, 5.286, 24.823], [10.584, 6.073, 16.226], [9.388, 8.052, 23.055], [0.795, 8.57, 17.091], [9.418, -0.041, 20.641], [5.888, 2.801, 23.051], [0.645, 5.286, 24.826], [2.384, 1.327, 24.437], [5.923, 1.846, 17.771], [5.938, 0.157, 20.771], [6.872, 0.044, 17.531], [0.59, 9.343, 21.196], [0.639, 9.167, 23.331], [0.633, 0.032, 24.806], [9.39, 6.584, 24.451], [7.737, 7.854, 19.362], [7.637, 3.92, 23.348], [2.748, 7.255, 20.344], [4.135, 2.475, 24.866], [0.642, 7.73, 24.865], [4.622, 4.192, 16.91], [2.952, 9.919, 15.729], [2.199, 7.382, 14.875], [10.096, 3.341, 16.412], [0.455, 7.714, 15.438], [4.951, 6.178, 15.489], [3.266, 5.601, 16.93], [5.903, 4.358, 19.15], [6.196, 4.654, 15.641], [4.272, 8.248, 14.775], [9.583, 1.83, 15.454], [4.29, 10.292, 13.638], [2.493, 1.25, 12.671], [2.459, 2.094, 20.043], [0.733, 2.473, 19.496], [7.351, 8.638, 17.604], [4.173, 2.849, 18.892], [0.596, 0.805, 15.739], [4.132, 0.9, 15.578], [8.463, 0.904, 16.6], [9.512, 8.864, 19.33], [0.432, 6.393, 20.126], [2.473, 9.381, 18.814]]}, "notes_on_the_results": {"known_limit": "Where our DFT code holds a lanthanide's 4f shell in the core, it uses pslibrary's PAW files with an added f projector. That projector was set by agreement with VASP, so a repeat in VASP isn't wholly independent. "}, "run_times": ["melt and quench of 2 cells with the learned potential PET-MAD, 64 runs (167 atoms): 2,079 to 9,464 s each on 4 vCPUs (AMD EPYC, Intel Xeon).", "r²SCAN relaxation in our DFT code, 127 runs (167 atoms): 166 to 764 s each on 16 vCPUs (AMD EPYC, Intel Xeon).", "HSE06 single point in our DFT code, 4 runs (167 atoms): 463 to 773 s each on 16 vCPUs (AMD EPYC)."]}